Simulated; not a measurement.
{"formula": "Y5RuIn4", "space_group": "P4/mmm", "property": "Mössbauer parameters", "of": {"nucleus": "99Ru"}, "method": {"name": "r²SCAN", "program": "dft", "known_error": "In our tests its isomer shifts missed 11 measured ones by 0.06 mm/s on average, of a range of 1.9."}, "notes": ["The parameters are for atoms at rest. Velocities are for the γ ray of 89.4 keV. The coupling is eQVzz, for the excited level's tabulated quadrupole moment Q of +231 mb (Stone, IAEA, INDC(NDS)-0833, 2021).", "The hyperfine field rests on the calculated magnetic order, leaves out its orbital and dipolar parts, which can be as large, and isn't given as a value. In our tests on two oxides, with parallel spins, it was 0.9 and 2.9 times the measured one.", "The isomer shift is against Ru metal, from the density at the nucleus by a straight line that is fitted to the measured shifts of 11 sites. Four of those are complex ions, which we calculated in salts of our own choice. We haven't compared this nucleus's calculated couplings with measured ones.", "Spin–orbit coupling is left out, which can move the gradients at and beside In. In our tests it moved some heavy elements' by next to nothing, and Bi's in Bi₂Se₃ by over half.", "The gradients are those of the magnetic state, whose order, uneven filling of the orbitals or slight distortion can give a site a gradient or an asymmetry that the structure's symmetry forbids."], "caution": "The crystal's structure or ground state is in some doubt; see the notes after the results.", "values": {"sites": {"Ru": {"isomer_shift_mm_per_s": -0.12, "quadrupole_coupling_mm_per_s": 0.4, "Vzz_1e21_V_per_m2": 5.11, "asymmetry": 0, "Vzz_axis": "along c", "contact_hyperfine_field_T": null}}}, "structure": {"cell": {"a": 3.501, "c": 20.464}, "sites": [["Y", "1a", 0, 0, 0], ["Y", "2g", 0, 0, 0.21], ["Y", "2g", 0, 0, 0.4205], ["Ru", "1d", 0.5, 0.5, 0.5], ["In", "2h", 0.5, 0.5, 0.1048], ["In", "2h", 0.5, 0.5, 0.3131]], "relaxed_in": "r²SCAN", "starting_structure": "a calculated one from the Alexandria database"}, "ground_state": {"method": "r²SCAN", "program": "dft", "energy_above_hull_meV_per_atom": 19, "magnetic_order": "antiferromagnetic"}, "notes_on_the_results": {"notes": ["At Ru the calculation gives a contact hyperfine field of zero.", "By Löwdin's projections, Ru's d orbitals hold 7.49 electrons, and dxy + dx²−y² − (dxz + dyz)/2 − dz² is −0.06, with z along the axis of Vzz. These counts move charge from anions to cations, so they compare only between sites with like neighbours, and to about 0.03 electron. A positive imbalance makes Vzz more positive, but uneven p orbitals, which aren't counted, often outweigh it.", "The remaining notes are on the crystal's structure and ground state.", "DFT often gives a metal weak moments that the real one lacks, so this one's may not be real."]}, "run_times": {"this_property": ["r²SCAN single point with electric field gradients, 2 runs (20 atoms, spin-polarised): 47 s (196 k-points) and 78 s (392 k-points) on 16 vCPUs (AMD EPYC).", "r²SCAN single point (20 atoms, 196 k-points, spin-polarised): 55 s on 16 vCPUs (AMD EPYC).", "Together these used 48 vCPU-minutes."]}}